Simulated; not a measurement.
{"formula": "Sr2CoRuO6", "space_group": "C2/m", "property": "relaxed structure and formation energy", "method": {"name": "r²SCAN+U (U = 2.3 eV on Co)", "program": "dft", "known_error": "On oxides and halides with a U in our tests, it missed measured formation enthalpies by 0.03 eV per atom and volumes by 1% on average. Its competing phases and elements may have used any of our builds. Put on one zero, their energies agreed within 0.13 meV per atom in nine of ten, but about one magnetic run in fifty ended in another state."}, "notes": ["A learned potential took the relaxation's first steps, and DFT finished it. No distortion of lower symmetry was looked for, except any that an order of spins or orbitals brings, so the crystal may be unstable against one.", "The hull is built from a list of measured and predicted phases of these elements, in the same method. Most of those were relaxed by a learned potential and then loosely by DFT, which in a few left the potential's cell as it was.", "The energies of the metals with a U, and of O₂, F₂ and Cl₂, each have a shift that is fitted to measured formation enthalpies.", "A label such as O1 counts that element's sites, in the structure's order.", "The formation energy is relative to fcc Sr (ferromagnetic in r²SCAN, unlike the real metal; the moments lower that metal by about 8 meV per Sr atom), Co's fitted energy, hcp Ru and O₂'s fitted energy.", "Its gap is called direct or indirect in the zone of the magnetic cell, which is twice as large as the crystal's primitive cell and folds its bands.", "The calculation leaves out spin–orbit coupling, which is strong on Ru, and can change or remove the moments, and with them the order and any gap.", "r²SCAN+U can choose the wrong magnetic order, or give one to a crystal that really has none."], "caution": "Some of these results are doubtful; see the notes after them.", "values": {"formation_energy_eV_per_atom": -2.127, "energy_above_hull_meV_per_atom": 0, "band_gap_eV": 0.68, "gap_is_direct": false, "least_direct_gap_eV": 0.71, "density_g_per_cm3": 5.98, "volume_Å3_per_atom": 11.97, "magnetic_order": "antiferromagnetic", "kind_of_order_is_decided_in_this_method": false, "net_moment_μB_per_formula_unit": 0.0, "dimensions_of_bonding": 3, "is_polar": false, "nearest_neighbours_Å": {"Co–O": 1.87, "Ru–O": 1.94, "Sr–O": 2.6}, "neighbours": {"Sr": "12 O at 2.60 to 3.00 Å [SrO₁₂ cuboctahedron]", "Co": "6 O (2 at 1.87, 2 at 2.04 and 2 at 2.06 Å) [CoO₆ octahedron, uneven bonds]", "Ru": "6 O at 1.94 Å [RuO₆ octahedron]", "O1": "1 Ru at 1.94 Å, 1 Co at 2.06 Å (Ru–O–Co 180°) and 4 Sr (2 at 2.73 and 2 at 2.74 Å)", "O2": "1 Co at 1.87 Å, 1 Ru at 1.94 Å (Co–O–Ru 165°) and 4 Sr (2 at 2.64 and 2 at 3.00 Å)", "O3": "1 Ru at 1.94 Å, 1 Co at 2.04 Å (Ru–O–Co 166°) and 4 Sr (2 at 2.60 and 2 at 2.92 Å)"}, "shortest_distances_of_other_pairs_Å": {"Sr–Co": 3.38, "Sr–Ru": 3.39, "Sr–Sr": 3.78, "Co–Ru": 3.78}, "lowest_mixture_of_other_formulas": [{"formula": "Sr4Ru2O9", "space_group": "P321", "share_of_atoms": 0.375, "formation_energy_eV_per_atom": -2.408, "structure_is_from": "the Materials Project"}, {"formula": "Sr3CoRu2O9", "space_group": "P-3m1", "share_of_atoms": 0.375, "formation_energy_eV_per_atom": -2.175, "structure_is_from": "Alexandria"}, {"formula": "SrCo3O6", "space_group": "C2", "share_of_atoms": 0.25, "formation_energy_eV_per_atom": -1.619, "structure_is_by_analogy": true}], "energy_above_that_mixture_meV_per_atom": -4}, "structure": {"cell": {"a": 7.563, "b": 8.01, "c": 5.456, "beta": 133.59}, "sites": [["Sr", "4g", 0, 0.2493, 0], ["Co", "2c", 0, 0, 0.5], ["Ru", "2d", 0, 0.5, 0.5], ["O", "4h", 0, 0.2575, 0.5], ["O", "4i", 0.2135, 0, 0.4365], ["O", "4i", 0.2884, 0, 0.0131]], "relaxed_in": "r²SCAN+U (U = 2.3 eV on Co)", "before_relaxation": {"source": "a calculated one from the Alexandria database", "space_group": "P2_1/c", "cell": {"a": 5.636, "b": 5.609, "c": 9.705, "beta": 125.39}, "sites": [["Sr", "4e", 0.2516, 0.0151, 0.7499], ["Co", "2a", 0, 0, 0], ["Ru", "2d", 0.5, 0, 0.5], ["O", "4e", 0.2083, 0.0044, 0.2563], ["O", "4e", 0.259, 0.7229, 0.0252], ["O", "4e", 0.3051, 0.2352, 0.0242]]}}, "notes_on_the_results": {"notes": ["The crystal's relaxation began in space group P2_1/c with 20 atoms in the primitive cell, and ended within 0.03 Å of the higher symmetry of space group C2/m.", "Through its 12 O, Sr shares faces with 6 Sr, 4 Co and 4 Ru, and corners with 12 Sr. Through its 6 O, Co shares faces with 8 Sr, and corners with 6 Ru. Through its 6 O, Ru shares faces with 8 Sr, and corners with 6 Co.", "No other structure of this formula was found to lie lower.", "Occupations of the d shells' natural orbitals, out of 1 for each spin, with U = 2.3 eV on Co: Co, majority 1.00 × 3, 0.99, 0.98 and minority 0.99, 0.34, 0.24, 0.21, 0.18.", "The electrons with a U may settle in several states, and this is the lowest that a search found in this cell.", "The crystal has moments on Ru, which has no U, and in our tests on such compounds the gap in r²SCAN+U was typically a third of HSE06's."]}, "run_times": {"relaxation_and_ground_state": ["The learned potential PET-OMat, first guess at the structure, which DFT may not use (20 atoms): 10 s on 4 vCPUs (AMD EPYC).", "r²SCAN+U single point, 4 runs (20 atoms, spin-polarised): from 15 s (24 k-points, light settings) to 42 s (36 k-points) on 4 vCPUs (AMD EPYC), summing to 1.8 min.", "r²SCAN+U single point, 28 runs: from 10 s (20 atoms, 36 k-points, spin-polarised) to 2.8 min (40 atoms, 60 k-points, spin-polarised, light settings) on 16 vCPUs (AMD EPYC), summing to 27 min.", "r²SCAN+U search for the lowest filling of the orbitals, 3 runs (20 atoms, 12 k-points, spin-polarised, light settings): 33 s to 10 min each on 4 vCPUs (AMD EPYC), summing to 13 min.", "r²SCAN+U relaxation, 19 runs: from 38 s (20 atoms, 72 k-points, spin-polarised, 8 steps) to 6.6 min (40 atoms, 45 k-points, spin-polarised, 14 steps) on 16 vCPUs (AMD EPYC), summing to 52 min.", "r²SCAN+U single point, 7 runs (spin-polarised): from 43 s (20 atoms, 108 k-points, light settings) to 4.7 min (20 atoms, 150 k-points) on 16 vCPUs (AMD EPYC), summing to 11 min.", "r²SCAN+U single point, 4 runs (40 atoms, spin-polarised): from 5.1 min (90 k-points) to 11 min (84 k-points) on 32 vCPUs (AMD EPYC), summing to 31 min.", "r²SCAN+U relaxation, 9 runs (spin-polarised): from 4.7 min (20 atoms, 150 k-points, 2 steps) to 50 min (40 atoms, 36 k-points, 26 steps) on 32 vCPUs (AMD EPYC), summing to 2.8 h.", "r²SCAN+U relaxation (20 atoms, 72 k-points, spin-polarised, 16 steps): 30 min on 16 vCPUs (AMD EPYC).", "r²SCAN+U relaxation, unconverged, 2 runs (40 atoms, 45 k-points, spin-polarised, 30 steps): 2.0 h each on 32 vCPUs (AMD EPYC).", "r²SCAN+U single point with band energies, 3 runs (20 atoms, 192 k-points, spin-polarised): from 30 s (bands at 15 k-points) to 42 s (bands at 75 k-points) on 16 vCPUs (AMD EPYC), summing to 1.9 min.", "Together these used 268 vCPU-hours."]}}